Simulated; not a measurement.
{"material": "amorphous Sr₂Tb₂O₅ on GaN", "family": "amorphous insulators on GaN and silicon carbide", "design": {"channel": "GaN", "host": "Tb", "guest": "Sr", "share": 0.5, "nitrogen": 0}, "what": "one periodic stack of partly crystallised Sr₂Tb₂O₅ and GaN(0001), with two interfaces", "formula": "Ga120Sr22Tb22H18N120O64", "method": "Quenched from the melt with the learned potential PET-MAD, and partly relaxed in r²SCAN (our DFT code) with the channel's inner planes held. The barriers use this stack's line-up, HSE06 edges for the channel, and dielectric-dependent PBE0 edges for the vibrating glass. The channel is two mirrored halves, whose backs are capped with hydrogen and face each other across a gap.", "check_against_measurements": {"summary": "Barriers for holes were compared with 18 photoemission values from three groups, mostly of simple oxides on GaN. A change of insulator within one group's values was 0.63 eV off, against 1.03 eV for predicting no change, but among the metal oxides alone it was hardly better than predicting no change. Barriers for electrons failed the same check (1.6 eV off, no better than no change), and oxynitrides, the interface's own dipole and the other properties are unchecked.", "properties": {"barrier for holes": {"bar": "missed, with an error in a change of 0.63 eV, where 0.5 was allowed and predicting no change gives 1.03", "least_change_taken_as_resolved": "0.65 eV"}}, "failed": {"barrier for electrons": "an error in a change of 1.63 eV, against a bar of 0.50 and 1.60 for predicting no change"}}, "known_limit": "Against 12 measured cases on GaN and SiC, ten of this method's conduction edges were within about 0.8 eV, as often high as low. MgO's was about 3 eV too low, and that of an oxide of Al and Ti 1.5 eV too high. So a change in the barrier for electrons between insulators was no better than predicting none. Where our DFT code holds a lanthanide's 4f shell in the core, it uses pslibrary's PAW files with an added f projector. That projector was set by agreement with VASP, so a repeat in VASP isn't wholly independent.", "caveats": ["The learned potential treated Tb as Y. DFT has Tb with its 4f shell in the core, so the edges leave out any 4f levels.", "By our own rule, a cell is partly crystallised if its cations' strongest Bragg peak is over half a perfect crystal's. Glassy ones have 0.15 to 0.4 of it, and some lie between.", "The hybrid's gaps of these glasses can miss those of real films by about 2 eV either way. Silica's is 9.9 eV against a measured 8.9 (Afanas'ev and Stesmans, 2000), and MgO's barriers on GaN are 2.3 eV for holes and 0.1 for electrons, against a measured 1.2 and 2.8 (Supardan and colleagues, 2019)."], "quench_ps": 13.8, "partly_crystallised": true, "strongest_bragg_peak_of_the_cations": 0.619, "barriers_ev": {"electrons": 1.065, "holes": 0.734}, "r2scan_gap_at_one_k_point_ev": 1.837, "largest_force_left_ev_angstrom": 0.178, "structure_from_learned_potential": {"lattice_angstrom": [[9.567, 5.524, 0.0], [-9.567, 5.524, 0.0], [0.0, 0.0, 48.711]], "sites_fractional": [["Ga", 0.0029, 0.4958, 0.5775], ["Ga", 0.1782, 0.8335, 0.579], ["Ga", 0.0043, 1.0, 0.5671], ["Ga", 0.176, 0.3406, 0.5774], ["Ga", 0.3383, 0.6655, 0.5618], ["Ga", 0.3347, 0.1621, 0.5787], ["Ga", 0.5097, 0.4997, 0.5774], ["Ga", 0.6696, 0.8255, 0.5753], ["Ga", 0.5069, 0.9982, 0.5774], ["Ga", 0.6706, 0.3294, 0.5801], ["Ga", 0.8393, 0.6696, 0.5796], ["Ga", 0.8432, 0.1645, 0.5797], ["N", 0.1686, 0.6648, 0.562], ["N", 0.3396, 0.9997, 0.5638], ["N", 0.1718, 0.1704, 0.5631], ["N", 0.3429, 0.4992, 0.5614], ["N", 0.5073, 0.8337, 0.561], ["N", 0.502, 0.3282, 0.5644], ["N", 0.6739, 0.6625, 0.5624], ["N", 0.8347, 0.997, 0.5623], ["N", 0.6759, 0.1647, 0.5646], ["N", 0.837, 0.5007, 0.565], ["N", 0.0099, 0.8334, 0.5637], ["N", 0.0049, 0.3303, 0.5635], ["Ga", 0.1618, 0.6663, 0.5216], ["Ga", 0.3342, 0.0002, 0.5238], ["Ga", 0.1703, 0.1696, 0.5223], ["Ga", 0.3346, 0.495, 0.5211], ["Ga", 0.5052, 0.8385, 0.521], ["Ga", 0.5011, 0.3321, 0.5241], ["Ga", 0.6676, 0.6653, 0.523], ["Ga", 0.8315, 0.0008, 0.522], ["Ga", 0.6687, 0.1677, 0.5243], ["Ga", 0.8324, 0.4993, 0.5244], ["Ga", 0.0003, 0.8298, 0.5226], ["Ga", 0.9998, 0.3324, 0.5236], ["N", 0.0, 0.5, 0.5095], ["N", 0.1667, 0.8333, 0.5095], ["N", 0.0, 0.0, 0.5095], ["N", 0.1667, 0.3333, 0.5095], ["N", 0.3333, 0.6667, 0.5095], ["N", 0.3333, 0.1667, 0.5095], ["N", 0.5, 0.5, 0.5095], ["N", 0.6667, 0.8333, 0.5095], ["N", 0.5, 0.0, 0.5095], ["N", 0.6667, 0.3333, 0.5095], ["N", 0.8333, 0.6667, 0.5095], ["N", 0.8333, 0.1667, 0.5095], ["Ga", 0.0, 0.5, 0.4694], ["Ga", 0.1667, 0.8333, 0.4694], ["Ga", 0.0, 0.0, 0.4694], ["Ga", 0.1667, 0.3333, 0.4694], ["Ga", 0.3333, 0.6667, 0.4694], ["Ga", 0.3333, 0.1667, 0.4694], ["Ga", 0.5, 0.5, 0.4694], ["Ga", 0.6667, 0.8333, 0.4694], ["Ga", 0.5, 0.0, 0.4694], ["Ga", 0.6667, 0.3333, 0.4694], ["Ga", 0.8333, 0.6667, 0.4694], ["Ga", 0.8333, 0.1667, 0.4694], ["N", 0.1667, 0.6667, 0.4562], ["N", 0.3333, 1.0, 0.4562], ["N", 0.1667, 0.1667, 0.4562], ["N", 0.3333, 0.5, 0.4562], ["N", 0.5, 0.8333, 0.4562], ["N", 0.5, 0.3333, 0.4562], ["N", 0.6667, 0.6667, 0.4562], ["N", 0.8333, 1.0, 0.4562], ["N", 0.6667, 0.1667, 0.4562], ["N", 0.8333, 0.5, 0.4562], ["N", 0.0, 0.8333, 0.4562], ["N", 1.0, 0.3333, 0.4562], ["Ga", 0.1667, 0.6667, 0.416], ["Ga", 0.3333, 1.0, 0.416], ["Ga", 0.1667, 0.1667, 0.416], ["Ga", 0.3333, 0.5, 0.416], ["Ga", 0.5, 0.8333, 0.416], ["Ga", 0.5, 0.3333, 0.416], ["Ga", 0.6667, 0.6667, 0.416], ["Ga", 0.8333, 1.0, 0.416], ["Ga", 0.6667, 0.1667, 0.416], ["Ga", 0.8333, 0.5, 0.416], ["Ga", 0.0, 0.8333, 0.416], ["Ga", 1.0, 0.3333, 0.416], ["N", 0.0, 0.5, 0.4029], ["N", 0.1667, 0.8333, 0.4029], ["N", 0.0, 0.0, 0.4029], ["N", 0.1667, 0.3333, 0.4029], ["N", 0.3333, 0.6667, 0.4029], ["N", 0.3333, 0.1667, 0.4029], ["N", 0.5, 0.5, 0.4029], ["N", 0.6667, 0.8333, 0.4029], ["N", 0.5, 0.0, 0.4029], ["N", 0.6667, 0.3333, 0.4029], ["N", 0.8333, 0.6667, 0.4029], ["N", 0.8333, 0.1667, 0.4029], ["Ga", 0.0, 0.5, 0.3627], ["Ga", 0.1667, 0.8333, 0.3627], ["Ga", 0.0, 0.0, 0.3627], ["Ga", 0.1667, 0.3333, 0.3627], ["Ga", 0.3333, 0.6667, 0.3627], ["Ga", 0.3333, 0.1667, 0.3627], ["Ga", 0.5, 0.5, 0.3627], ["Ga", 0.6667, 0.8333, 0.3627], ["Ga", 0.5, 0.0, 0.3627], ["Ga", 0.6667, 0.3333, 0.3627], ["Ga", 0.8333, 0.6667, 0.3627], ["Ga", 0.8333, 0.1667, 0.3627], ["N", 0.1667, 0.6667, 0.3496], ["N", 0.3333, 1.0, 0.3496], ["N", 0.1667, 0.1667, 0.3496], ["N", 0.3333, 0.5, 0.3496], ["N", 0.5, 0.8333, 0.3496], ["N", 0.5, 0.3333, 0.3496], ["N", 0.6667, 0.6667, 0.3496], ["N", 0.8333, 1.0, 0.3496], ["N", 0.6667, 0.1667, 0.3496], ["N", 0.8333, 0.5, 0.3496], ["N", 0.0, 0.8333, 0.3496], ["N", 1.0, 0.3333, 0.3496], ["H", 0.3333, 1.0, 0.3286], ["H", 0.1667, 0.1667, 0.3286], ["H", 0.3333, 0.5, 0.3286], ["H", 0.5, 0.8333, 0.3286], ["H", 0.6667, 0.6667, 0.3286], ["H", 0.6667, 0.1667, 0.3286], ["H", 0.8333, 0.5, 0.3286], ["H", 0.0, 0.8333, 0.3286], ["H", 1.0, 0.3333, 0.3286], ["Ga", 0.9864, 0.4877, 0.9971], ["Ga", 0.177, 0.8376, 0.9974], ["Ga", 0.9961, 0.9948, 0.9998], ["Ga", 0.1676, 0.3429, 0.0], ["Ga", 0.3493, 0.6667, 0.0016], ["Ga", 0.3247, 0.1789, 0.9978], ["Ga", 0.505, 0.5154, 0.0048], ["Ga", 0.6486, 0.8148, 0.006], ["Ga", 0.517, 0.0097, 0.9991], ["Ga", 0.664, 0.3349, 0.9989], ["Ga", 0.8422, 0.6727, 0.0001], ["Ga", 0.8404, 0.1639, 0.0006], ["N", 0.1699, 0.6615, 0.0087], ["N", 0.3428, 0.0118, 0.0099], ["N", 0.1572, 0.1685, 0.0131], ["N", 0.333, 0.4987, 0.0159], ["N", 0.4964, 0.8403, 0.0157], ["N", 0.4976, 0.3397, 0.0121], ["N", 0.6778, 0.6669, 0.0163], ["N", 0.8234, 0.9875, 0.013], ["N", 0.6769, 0.1753, 0.0133], ["N", 0.8315, 0.5015, 0.0128], ["N", 0.0106, 0.8358, 0.013], ["N", 0.9994, 0.3342, 0.0137], ["Ga", 0.166, 0.6655, 0.0518], ["Ga", 0.3348, 0.0019, 0.0517], ["Ga", 0.1658, 0.1671, 0.053], ["Ga", 0.3321, 0.499, 0.0551], ["Ga", 0.4987, 0.8349, 0.0551], ["Ga", 0.4997, 0.3328, 0.053], ["Ga", 0.6691, 0.6663, 0.0556], ["Ga", 0.8334, 0.9996, 0.0536], ["Ga", 0.6682, 0.168, 0.0531], ["Ga", 0.8331, 0.4998, 0.0528], ["Ga", 0.0017, 0.8338, 0.053], ["Ga", 0.0001, 0.3341, 0.0533], ["N", 0.0, 0.5, 0.0665], ["N", 0.1667, 0.8333, 0.0665], ["N", 0.0, 0.0, 0.0665], ["N", 0.1667, 0.3333, 0.0665], ["N", 0.3333, 0.6667, 0.0665], ["N", 0.3333, 0.1667, 0.0665], ["N", 0.5, 0.5, 0.0665], ["N", 0.6667, 0.8333, 0.0665], ["N", 0.5, 0.0, 0.0665], ["N", 0.6667, 0.3333, 0.0665], ["N", 0.8333, 0.6667, 0.0665], ["N", 0.8333, 0.1667, 0.0665], ["Ga", 0.0, 0.5, 0.1066], ["Ga", 0.1667, 0.8333, 0.1066], ["Ga", 0.0, 0.0, 0.1066], ["Ga", 0.1667, 0.3333, 0.1066], ["Ga", 0.3333, 0.6667, 0.1066], ["Ga", 0.3333, 0.1667, 0.1066], ["Ga", 0.5, 0.5, 0.1066], ["Ga", 0.6667, 0.8333, 0.1066], ["Ga", 0.5, 0.0, 0.1066], ["Ga", 0.6667, 0.3333, 0.1066], ["Ga", 0.8333, 0.6667, 0.1066], ["Ga", 0.8333, 0.1667, 0.1066], ["N", 0.1667, 0.6667, 0.1198], ["N", 0.3333, 1.0, 0.1198], ["N", 0.1667, 0.1667, 0.1198], ["N", 0.3333, 0.5, 0.1198], ["N", 0.5, 0.8333, 0.1198], ["N", 0.5, 0.3333, 0.1198], ["N", 0.6667, 0.6667, 0.1198], ["N", 0.8333, 1.0, 0.1198], ["N", 0.6667, 0.1667, 0.1198], ["N", 0.8333, 0.5, 0.1198], ["N", 0.0, 0.8333, 0.1198], ["N", 1.0, 0.3333, 0.1198], ["Ga", 0.1667, 0.6667, 0.16], ["Ga", 0.3333, 1.0, 0.16], ["Ga", 0.1667, 0.1667, 0.16], ["Ga", 0.3333, 0.5, 0.16], ["Ga", 0.5, 0.8333, 0.16], ["Ga", 0.5, 0.3333, 0.16], ["Ga", 0.6667, 0.6667, 0.16], ["Ga", 0.8333, 1.0, 0.16], ["Ga", 0.6667, 0.1667, 0.16], ["Ga", 0.8333, 0.5, 0.16], ["Ga", 0.0, 0.8333, 0.16], ["Ga", 1.0, 0.3333, 0.16], ["N", 0.0, 0.5, 0.1731], ["N", 0.1667, 0.8333, 0.1731], ["N", 0.0, 0.0, 0.1731], ["N", 0.1667, 0.3333, 0.1731], ["N", 0.3333, 0.6667, 0.1731], ["N", 0.3333, 0.1667, 0.1731], ["N", 0.5, 0.5, 0.1731], ["N", 0.6667, 0.8333, 0.1731], ["N", 0.5, 0.0, 0.1731], ["N", 0.6667, 0.3333, 0.1731], ["N", 0.8333, 0.6667, 0.1731], ["N", 0.8333, 0.1667, 0.1731], ["Ga", 0.0, 0.5, 0.2133], ["Ga", 0.1667, 0.8333, 0.2133], ["Ga", 0.0, 0.0, 0.2133], ["Ga", 0.1667, 0.3333, 0.2133], ["Ga", 0.3333, 0.6667, 0.2133], ["Ga", 0.3333, 0.1667, 0.2133], ["Ga", 0.5, 0.5, 0.2133], ["Ga", 0.6667, 0.8333, 0.2133], ["Ga", 0.5, 0.0, 0.2133], ["Ga", 0.6667, 0.3333, 0.2133], ["Ga", 0.8333, 0.6667, 0.2133], ["Ga", 0.8333, 0.1667, 0.2133], ["N", 0.1667, 0.6667, 0.2264], ["N", 0.3333, 1.0, 0.2264], ["N", 0.1667, 0.1667, 0.2264], ["N", 0.3333, 0.5, 0.2264], ["N", 0.5, 0.8333, 0.2264], ["N", 0.5, 0.3333, 0.2264], ["N", 0.6667, 0.6667, 0.2264], ["N", 0.8333, 1.0, 0.2264], ["N", 0.6667, 0.1667, 0.2264], ["N", 0.8333, 0.5, 0.2264], ["N", 0.0, 0.8333, 0.2264], ["N", 1.0, 0.3333, 0.2264], ["H", 0.3333, 1.0, 0.2474], ["H", 0.1667, 0.1667, 0.2474], ["H", 0.3333, 0.5, 0.2474], ["H", 0.5, 0.8333, 0.2474], ["H", 0.6667, 0.6667, 0.2474], ["H", 0.6667, 0.1667, 0.2474], ["H", 0.8333, 0.5, 0.2474], ["H", 0.0, 0.8333, 0.2474], ["H", 1.0, 0.3333, 0.2474], ["Tb", 0.4729, 0.5369, 0.8093], ["Tb", 0.7712, 0.5124, 0.9349], ["O", 0.6383, 0.5742, 0.9122], ["Tb", 0.37, 0.6124, 0.6858], ["O", 0.4919, 0.2244, 0.8538], ["O", 0.6642, 0.8095, 0.6118], ["O", 0.7262, 0.0171, 0.7444], ["O", 0.5122, 0.6759, 0.9768], ["O", 0.1825, 0.5586, 0.6645], ["O", 0.7164, 0.0459, 0.9082], ["Tb", 0.2386, 0.4289, 0.8768], ["Sr", 0.3221, 0.6768, 0.6221], ["O", 0.1443, 0.2242, 0.6637], ["O", 0.8899, 0.4073, 0.7978], ["Tb", 0.5748, 0.1028, 0.8775], ["O", 0.1293, 0.5186, 0.8525], ["Sr", 0.9005, 0.9741, 0.7667], ["Sr", 0.0213, 0.9872, 0.6368], ["O", 0.194, 0.8137, 0.6156], ["O", 0.9873, 0.3036, 0.7356], ["O", 0.6967, 0.6585, 0.7277], ["O", 0.516, 0.5046, 0.6148], ["Sr", 0.2533, 0.7948, 0.862], ["O", 0.5648, 0.4079, 0.7957], ["Tb", 0.3608, 0.3313, 0.6409], ["Tb", 0.0414, 0.3409, 0.6418], ["O", 0.1549, 0.9424, 0.8481], ["O", 0.7595, 0.5152, 0.8508], ["O", 0.7875, 0.2137, 0.8525], ["Sr", 0.8396, 0.1141, 0.6994], ["O", 0.3245, 0.6051, 0.7292], ["O", 0.0535, 0.0243, 0.9083], ["Sr", 0.5633, 0.7663, 0.7451], ["O", 0.1082, 0.2225, 0.853], ["O", 0.402, 0.3249, 0.7313], ["Tb", 0.6688, 0.967, 0.64], ["O", 0.4972, 0.9059, 0.8557], ["O", 0.2962, 0.2046, 0.9612], ["Sr", 0.2229, 0.3736, 0.7493], ["O", 0.1034, 0.8945, 0.6723], ["Sr", 0.9039, 0.7841, 0.8367], ["O", 0.8102, 0.8848, 0.667], ["Tb", 0.9019, 0.1105, 0.8757], ["O", 0.3403, 0.6029, 0.9069], ["Tb", 0.0391, 0.3468, 0.8173], ["Tb", 0.5653, 0.4268, 0.8764], ["Sr", 0.1351, 0.8667, 0.7586], ["O", 0.7704, 0.5594, 0.6735], ["O", 0.2813, 0.0976, 0.7742], ["Tb", 0.0235, 0.8409, 0.9356], ["O", 0.3532, 0.0035, 0.8975], ["O", 0.9059, 0.1526, 0.7961], ["Sr", 0.0029, 0.65, 0.6444], ["O", 0.4608, 0.5293, 0.8541], ["O", 0.1922, 0.4004, 0.9637], ["Sr", 0.2486, 0.1579, 0.817], ["O", 0.2938, 0.1391, 0.6157], ["O", 0.3408, 0.3153, 0.8986], ["O", 0.6646, 0.3092, 0.6167], ["O", 0.6347, 0.0906, 0.6698], ["Sr", 0.2262, 0.1272, 0.6991], ["Sr", 0.5693, 0.7573, 0.879], ["Sr", 0.1465, 0.5743, 0.9362], ["O", 0.8575, 0.7079, 0.6164], ["Tb", 0.4937, 0.2452, 0.7628], ["O", 0.0279, 0.3047, 0.9076], ["O", 0.4805, 0.5094, 0.673], ["O", 0.6361, 0.3151, 0.9614], ["Tb", 0.6705, 0.6665, 0.6434], ["O", 0.9817, 0.9808, 0.9623], ["Sr", 0.4064, 0.0796, 0.9437], ["O", 0.8826, 0.1529, 0.9637], ["Sr", 0.9126, 0.4532, 0.8763], ["O", 0.9461, 0.8017, 0.7892], ["Sr", 0.3678, 0.0064, 0.6457], ["O", 0.9781, 0.6425, 0.9134], ["O", 0.0238, 0.974, 0.7272], ["Sr", 0.8081, 0.5803, 0.7635], ["O", 0.4959, 0.7714, 0.6583], ["Tb", 0.7662, 0.2245, 0.9399], ["O", 0.6942, 0.3176, 0.9056], ["O", 0.1906, 0.8463, 0.9593], ["Sr", 0.665, 0.9768, 0.8162], ["Sr", 0.0279, 0.5041, 0.7091], ["O", 0.577, 0.0186, 0.9628], ["O", 0.7917, 0.9103, 0.8557], ["Sr", 0.421, 0.4795, 0.9384], ["Tb", 0.9094, 0.7882, 0.7007], ["O", 0.8973, 0.3387, 0.6734], ["O", 0.2191, 0.382, 0.6136], ["O", 0.8372, 0.691, 0.9625], ["O", 0.8756, 0.1439, 0.6167], ["Tb", 0.6912, 0.302, 0.659], ["O", 0.4677, 0.2498, 0.672], ["O", 0.585, 0.7433, 0.7937], ["O", 0.9876, 0.6801, 0.7283], ["O", 0.0301, 0.4949, 0.614], ["Tb", 0.0888, 0.1926, 0.9411], ["Tb", 0.802, 0.2302, 0.7624], ["Tb", 0.5881, 0.4525, 0.7047], ["O", 0.2497, 0.3979, 0.7995], ["O", 0.926, 0.4457, 0.9606], ["O", 0.5006, 0.9555, 0.6134], ["Tb", 0.6911, 0.3294, 0.8209], ["Sr", 0.7188, 0.9064, 0.9467], ["O", 0.6083, 0.1603, 0.7905], ["Tb", 0.236, 0.0976, 0.8807], ["O", 0.6919, 0.3476, 0.7384]]}, "structure_after_r2scan": {"lattice_angstrom": [[9.567, 5.524, 0.0], [-9.567, 5.524, 0.0], [0.0, 0.0, 48.711]], "sites_fractional": [["Ga", 0.9986, 0.4949, 0.5772], ["Ga", 0.1738, 0.8335, 0.5788], ["Ga", 0.0011, 0.9994, 0.5675], ["Ga", 0.1704, 0.3393, 0.5771], ["Ga", 0.3371, 0.6661, 0.5626], ["Ga", 0.3307, 0.1613, 0.5789], ["Ga", 0.5045, 0.4957, 0.5768], ["Ga", 0.6593, 0.8212, 0.5763], ["Ga", 0.5021, 0.0006, 0.5766], ["Ga", 0.6692, 0.3311, 0.5793], ["Ga", 0.8357, 0.6696, 0.5783], ["Ga", 0.8358, 0.1618, 0.5797], ["N", 0.1667, 0.6644, 0.5621], ["N", 0.3341, 0.9993, 0.5633], ["N", 0.1682, 0.1702, 0.563], ["N", 0.339, 0.4984, 0.5614], ["N", 0.5035, 0.8357, 0.5607], ["N", 0.4991, 0.3258, 0.564], ["N", 0.6687, 0.662, 0.5624], ["N", 0.8288, 0.9926, 0.5633], ["N", 0.6727, 0.1659, 0.5641], ["N", 0.8351, 0.5021, 0.5642], ["N", 0.0065, 0.8332, 0.5632], ["N", 0.9992, 0.328, 0.5635], ["Ga", 0.1619, 0.6664, 0.522], ["Ga", 0.3335, 0.0003, 0.5237], ["Ga", 0.17, 0.1696, 0.5225], ["Ga", 0.3344, 0.4955, 0.5214], ["Ga", 0.5045, 0.8383, 0.5211], ["Ga", 0.5006, 0.3314, 0.5241], ["Ga", 0.6671, 0.6656, 0.5232], ["Ga", 0.8304, 0.0, 0.5226], ["Ga", 0.6683, 0.1679, 0.5242], ["Ga", 0.8322, 0.4996, 0.5242], ["Ga", 0.0003, 0.8303, 0.5226], ["Ga", 0.9991, 0.3321, 0.5237], ["N", 0.0, 0.5, 0.5095], ["N", 0.1667, 0.8333, 0.5095], ["N", 0.0, 0.0, 0.5095], ["N", 0.1667, 0.3333, 0.5095], ["N", 0.3333, 0.6667, 0.5095], ["N", 0.3333, 0.1667, 0.5095], ["N", 0.5, 0.5, 0.5095], ["N", 0.6667, 0.8333, 0.5095], ["N", 0.5, 0.0, 0.5095], ["N", 0.6667, 0.3333, 0.5095], ["N", 0.8333, 0.6667, 0.5095], ["N", 0.8333, 0.1667, 0.5095], ["Ga", 0.0, 0.5, 0.4694], ["Ga", 0.1667, 0.8333, 0.4694], ["Ga", 0.0, 0.0, 0.4694], ["Ga", 0.1667, 0.3333, 0.4694], ["Ga", 0.3333, 0.6667, 0.4694], ["Ga", 0.3333, 0.1667, 0.4694], ["Ga", 0.5, 0.5, 0.4694], ["Ga", 0.6667, 0.8333, 0.4694], ["Ga", 0.5, 0.0, 0.4694], ["Ga", 0.6667, 0.3333, 0.4694], ["Ga", 0.8333, 0.6667, 0.4694], ["Ga", 0.8333, 0.1667, 0.4694], ["N", 0.1667, 0.6667, 0.4562], ["N", 0.3333, 1.0, 0.4562], ["N", 0.1667, 0.1667, 0.4562], ["N", 0.3333, 0.5, 0.4562], ["N", 0.5, 0.8333, 0.4562], ["N", 0.5, 0.3333, 0.4562], ["N", 0.6667, 0.6667, 0.4562], ["N", 0.8333, 1.0, 0.4562], ["N", 0.6667, 0.1667, 0.4562], ["N", 0.8333, 0.5, 0.4562], ["N", 0.0, 0.8333, 0.4562], ["N", 1.0, 0.3333, 0.4562], ["Ga", 0.1667, 0.6667, 0.416], ["Ga", 0.3333, 1.0, 0.416], ["Ga", 0.1667, 0.1667, 0.416], ["Ga", 0.3333, 0.5, 0.416], ["Ga", 0.5, 0.8333, 0.416], ["Ga", 0.5, 0.3333, 0.416], ["Ga", 0.6667, 0.6667, 0.416], ["Ga", 0.8333, 1.0, 0.416], ["Ga", 0.6667, 0.1667, 0.416], ["Ga", 0.8333, 0.5, 0.416], ["Ga", 0.0, 0.8333, 0.416], ["Ga", 1.0, 0.3333, 0.416], ["N", 0.0, 0.5, 0.4029], ["N", 0.1667, 0.8333, 0.4029], ["N", 0.0, 0.0, 0.4029], ["N", 0.1667, 0.3333, 0.4029], ["N", 0.3333, 0.6667, 0.4029], ["N", 0.3333, 0.1667, 0.4029], ["N", 0.5, 0.5, 0.4029], ["N", 0.6667, 0.8333, 0.4029], ["N", 0.5, 0.0, 0.4029], ["N", 0.6667, 0.3333, 0.4029], ["N", 0.8333, 0.6667, 0.4029], ["N", 0.8333, 0.1667, 0.4029], ["Ga", 0.0, 0.5, 0.3627], ["Ga", 0.1667, 0.8333, 0.3627], ["Ga", 0.0, 0.0, 0.3627], ["Ga", 0.1667, 0.3333, 0.3627], ["Ga", 0.3333, 0.6667, 0.3627], ["Ga", 0.3333, 0.1667, 0.3627], ["Ga", 0.5, 0.5, 0.3627], ["Ga", 0.6667, 0.8333, 0.3627], ["Ga", 0.5, 0.0, 0.3627], ["Ga", 0.6667, 0.3333, 0.3627], ["Ga", 0.8333, 0.6667, 0.3627], ["Ga", 0.8333, 0.1667, 0.3627], ["N", 0.1667, 0.6667, 0.3496], ["N", 0.3333, 1.0, 0.3496], ["N", 0.1667, 0.1667, 0.3496], ["N", 0.3333, 0.5, 0.3496], ["N", 0.5, 0.8333, 0.3496], ["N", 0.5, 0.3333, 0.3496], ["N", 0.6667, 0.6667, 0.3496], ["N", 0.8333, 1.0, 0.3496], ["N", 0.6667, 0.1667, 0.3496], ["N", 0.8333, 0.5, 0.3496], ["N", 0.0, 0.8333, 0.3496], ["N", 1.0, 0.3333, 0.3496], ["H", 0.3333, 1.0, 0.3286], ["H", 0.1667, 0.1667, 0.3286], ["H", 0.3333, 0.5, 0.3286], ["H", 0.5, 0.8333, 0.3286], ["H", 0.6667, 0.6667, 0.3286], ["H", 0.6667, 0.1667, 0.3286], ["H", 0.8333, 0.5, 0.3286], ["H", 0.0, 0.8333, 0.3286], ["H", 1.0, 0.3333, 0.3286], ["Ga", 0.987, 0.4912, 0.9969], ["Ga", 0.1727, 0.8389, 0.997], ["Ga", 0.9955, 0.9986, 0.9997], ["Ga", 0.1646, 0.3442, 0.9996], ["Ga", 0.351, 0.6708, 0.0009], ["Ga", 0.3217, 0.1786, 0.9978], ["Ga", 0.502, 0.5077, 0.0063], ["Ga", 0.6456, 0.8161, 0.0046], ["Ga", 0.5082, 0.005, 0.9997], ["Ga", 0.6647, 0.334, 0.9983], ["Ga", 0.8386, 0.6744, 0.9998], ["Ga", 0.8349, 0.1638, 0.9993], ["N", 0.17, 0.6641, 0.0086], ["N", 0.337, 0.0109, 0.0104], ["N", 0.1567, 0.1715, 0.0133], ["N", 0.3327, 0.5004, 0.0152], ["N", 0.4953, 0.8399, 0.0167], ["N", 0.4973, 0.3357, 0.0125], ["N", 0.6723, 0.6667, 0.0157], ["N", 0.8217, 0.9889, 0.0124], ["N", 0.6724, 0.1729, 0.013], ["N", 0.8302, 0.5033, 0.0125], ["N", 0.007, 0.8372, 0.0129], ["N", 0.9955, 0.3341, 0.0132], ["Ga", 0.1664, 0.6661, 0.0515], ["Ga", 0.3338, 0.0016, 0.0516], ["Ga", 0.1656, 0.1676, 0.0529], ["Ga", 0.3315, 0.4993, 0.0548], ["Ga", 0.4988, 0.8347, 0.0553], ["Ga", 0.4998, 0.3317, 0.0532], ["Ga", 0.6691, 0.6672, 0.0552], ["Ga", 0.8326, 0.9996, 0.053], ["Ga", 0.6679, 0.1676, 0.0528], ["Ga", 0.8329, 0.5001, 0.0525], ["Ga", 0.0015, 0.834, 0.0528], ["Ga", 0.9992, 0.3337, 0.0529], ["N", 0.0, 0.5, 0.0665], ["N", 0.1667, 0.8333, 0.0665], ["N", 0.0, 0.0, 0.0665], ["N", 0.1667, 0.3333, 0.0665], ["N", 0.3333, 0.6667, 0.0665], ["N", 0.3333, 0.1667, 0.0665], ["N", 0.5, 0.5, 0.0665], ["N", 0.6667, 0.8333, 0.0665], ["N", 0.5, 0.0, 0.0665], ["N", 0.6667, 0.3333, 0.0665], ["N", 0.8333, 0.6667, 0.0665], ["N", 0.8333, 0.1667, 0.0665], ["Ga", 0.0, 0.5, 0.1066], ["Ga", 0.1667, 0.8333, 0.1066], ["Ga", 0.0, 0.0, 0.1066], ["Ga", 0.1667, 0.3333, 0.1066], ["Ga", 0.3333, 0.6667, 0.1066], ["Ga", 0.3333, 0.1667, 0.1066], ["Ga", 0.5, 0.5, 0.1066], ["Ga", 0.6667, 0.8333, 0.1066], ["Ga", 0.5, 0.0, 0.1066], ["Ga", 0.6667, 0.3333, 0.1066], ["Ga", 0.8333, 0.6667, 0.1066], ["Ga", 0.8333, 0.1667, 0.1066], ["N", 0.1667, 0.6667, 0.1198], ["N", 0.3333, 1.0, 0.1198], ["N", 0.1667, 0.1667, 0.1198], ["N", 0.3333, 0.5, 0.1198], ["N", 0.5, 0.8333, 0.1198], ["N", 0.5, 0.3333, 0.1198], ["N", 0.6667, 0.6667, 0.1198], ["N", 0.8333, 1.0, 0.1198], ["N", 0.6667, 0.1667, 0.1198], ["N", 0.8333, 0.5, 0.1198], ["N", 0.0, 0.8333, 0.1198], ["N", 1.0, 0.3333, 0.1198], ["Ga", 0.1667, 0.6667, 0.16], ["Ga", 0.3333, 1.0, 0.16], ["Ga", 0.1667, 0.1667, 0.16], ["Ga", 0.3333, 0.5, 0.16], ["Ga", 0.5, 0.8333, 0.16], ["Ga", 0.5, 0.3333, 0.16], ["Ga", 0.6667, 0.6667, 0.16], ["Ga", 0.8333, 1.0, 0.16], ["Ga", 0.6667, 0.1667, 0.16], ["Ga", 0.8333, 0.5, 0.16], ["Ga", 0.0, 0.8333, 0.16], ["Ga", 1.0, 0.3333, 0.16], ["N", 0.0, 0.5, 0.1731], ["N", 0.1667, 0.8333, 0.1731], ["N", 0.0, 0.0, 0.1731], ["N", 0.1667, 0.3333, 0.1731], ["N", 0.3333, 0.6667, 0.1731], ["N", 0.3333, 0.1667, 0.1731], ["N", 0.5, 0.5, 0.1731], ["N", 0.6667, 0.8333, 0.1731], ["N", 0.5, 0.0, 0.1731], ["N", 0.6667, 0.3333, 0.1731], ["N", 0.8333, 0.6667, 0.1731], ["N", 0.8333, 0.1667, 0.1731], ["Ga", 0.0, 0.5, 0.2133], ["Ga", 0.1667, 0.8333, 0.2133], ["Ga", 0.0, 0.0, 0.2133], ["Ga", 0.1667, 0.3333, 0.2133], ["Ga", 0.3333, 0.6667, 0.2133], ["Ga", 0.3333, 0.1667, 0.2133], ["Ga", 0.5, 0.5, 0.2133], ["Ga", 0.6667, 0.8333, 0.2133], ["Ga", 0.5, 0.0, 0.2133], ["Ga", 0.6667, 0.3333, 0.2133], ["Ga", 0.8333, 0.6667, 0.2133], ["Ga", 0.8333, 0.1667, 0.2133], ["N", 0.1667, 0.6667, 0.2264], ["N", 0.3333, 1.0, 0.2264], ["N", 0.1667, 0.1667, 0.2264], ["N", 0.3333, 0.5, 0.2264], ["N", 0.5, 0.8333, 0.2264], ["N", 0.5, 0.3333, 0.2264], ["N", 0.6667, 0.6667, 0.2264], ["N", 0.8333, 1.0, 0.2264], ["N", 0.6667, 0.1667, 0.2264], ["N", 0.8333, 0.5, 0.2264], ["N", 0.0, 0.8333, 0.2264], ["N", 1.0, 0.3333, 0.2264], ["H", 0.3333, 1.0, 0.2474], ["H", 0.1667, 0.1667, 0.2474], ["H", 0.3333, 0.5, 0.2474], ["H", 0.5, 0.8333, 0.2474], ["H", 0.6667, 0.6667, 0.2474], ["H", 0.6667, 0.1667, 0.2474], ["H", 0.8333, 0.5, 0.2474], ["H", 0.0, 0.8333, 0.2474], ["H", 1.0, 0.3333, 0.2474], ["Tb", 0.4314, 0.5324, 0.8102], ["Tb", 0.752, 0.52, 0.9349], ["O", 0.6167, 0.5806, 0.9128], ["Tb", 0.3556, 0.6256, 0.6862], ["O", 0.4532, 0.2276, 0.8565], ["O", 0.6117, 0.784, 0.6121], ["O", 0.6901, 0.0188, 0.7448], ["O", 0.509, 0.6923, 0.9749], ["O", 0.1656, 0.5456, 0.6646], ["O", 0.6933, 0.0585, 0.9064], ["Tb", 0.2028, 0.4362, 0.8776], ["Sr", 0.2981, 0.6685, 0.6224], ["O", 0.1192, 0.2134, 0.6626], ["O", 0.8494, 0.4128, 0.7971], ["Tb", 0.5517, 0.1114, 0.8777], ["O", 0.1023, 0.5327, 0.8519], ["Sr", 0.8752, 0.9895, 0.7647], ["Sr", 0.0018, 0.9828, 0.6368], ["O", 0.1803, 0.8105, 0.6154], ["O", 0.9526, 0.3046, 0.7354], ["O", 0.6608, 0.6588, 0.7263], ["O", 0.5049, 0.4852, 0.6138], ["Sr", 0.2258, 0.8017, 0.8613], ["O", 0.5306, 0.4124, 0.795], ["Tb", 0.34, 0.3266, 0.641], ["Tb", 0.0216, 0.3354, 0.642], ["O", 0.1209, 0.9478, 0.8474], ["O", 0.7219, 0.5229, 0.8499], ["O", 0.7567, 0.2217, 0.8513], ["Sr", 0.8151, 0.1195, 0.7001], ["O", 0.2891, 0.6106, 0.7289], ["O", 0.0294, 0.026, 0.9066], ["Sr", 0.5288, 0.7667, 0.7463], ["O", 0.0706, 0.2389, 0.8508], ["O", 0.3673, 0.3273, 0.7295], ["Tb", 0.6459, 0.9591, 0.6407], ["O", 0.4693, 0.9147, 0.855], ["O", 0.2994, 0.2111, 0.9614], ["Sr", 0.192, 0.3785, 0.7481], ["O", 0.0742, 0.8841, 0.6724], ["Sr", 0.8682, 0.7868, 0.8358], ["O", 0.7764, 0.8682, 0.6645], ["Tb", 0.8711, 0.1149, 0.8738], ["O", 0.3187, 0.6184, 0.9062], ["Tb", 0.0051, 0.3559, 0.8167], ["Tb", 0.5399, 0.4351, 0.8769], ["Sr", 0.0989, 0.8685, 0.7578], ["O", 0.7491, 0.5547, 0.6726], ["O", 0.2325, 0.1032, 0.7723], ["Tb", 0.0135, 0.8512, 0.935], ["O", 0.3245, 0.0033, 0.898], ["O", 0.8739, 0.159, 0.7956], ["Sr", 0.985, 0.6455, 0.6441], ["O", 0.4224, 0.5274, 0.8555], ["O", 0.1817, 0.4023, 0.9635], ["Sr", 0.1718, 0.1453, 0.8146], ["O", 0.2854, 0.1369, 0.6155], ["O", 0.2844, 0.3121, 0.9028], ["O", 0.6807, 0.3293, 0.6159], ["O", 0.6232, 0.0959, 0.6697], ["Sr", 0.1978, 0.1215, 0.6991], ["Sr", 0.5376, 0.7642, 0.8772], ["Sr", 0.1461, 0.6159, 0.9373], ["O", 0.8492, 0.7143, 0.6149], ["Tb", 0.453, 0.2479, 0.7631], ["O", 0.991, 0.3126, 0.9072], ["O", 0.4633, 0.5208, 0.6704], ["O", 0.6435, 0.3199, 0.9608], ["Tb", 0.6578, 0.6518, 0.6415], ["O", 0.9938, 0.9991, 0.9624], ["Sr", 0.4125, 0.0894, 0.9434], ["O", 0.8638, 0.1511, 0.962], ["Sr", 0.885, 0.4704, 0.874], ["O", 0.912, 0.8151, 0.7881], ["Sr", 0.3537, 0.9929, 0.6478], ["O", 0.9581, 0.6472, 0.9125], ["O", 0.9848, 0.9758, 0.7245], ["Sr", 0.7712, 0.5834, 0.7633], ["O", 0.44, 0.8016, 0.6602], ["Tb", 0.8012, 0.2615, 0.9345], ["O", 0.6744, 0.3316, 0.9038], ["O", 0.1794, 0.8461, 0.9588], ["Sr", 0.6302, 0.9786, 0.8148], ["Sr", 0.0106, 0.5123, 0.709], ["O", 0.5424, 0.9928, 0.9636], ["O", 0.7589, 0.9153, 0.8536], ["Sr", 0.4037, 0.502, 0.9385], ["Tb", 0.8745, 0.7829, 0.6997], ["O", 0.881, 0.3464, 0.6733], ["O", 0.2046, 0.3808, 0.6133], ["O", 0.8313, 0.7012, 0.9626], ["O", 0.8586, 0.1353, 0.6167], ["Tb", 0.6748, 0.3058, 0.6586], ["O", 0.4483, 0.2517, 0.6721], ["O", 0.5384, 0.7389, 0.7949], ["O", 0.9527, 0.6786, 0.7287], ["O", 0.0246, 0.4978, 0.6136], ["Tb", 0.0943, 0.2005, 0.9388], ["Tb", 0.7642, 0.2352, 0.7618], ["Tb", 0.5581, 0.4479, 0.704], ["O", 0.2111, 0.3995, 0.7983], ["O", 0.9336, 0.4633, 0.9602], ["O", 0.4947, 0.9714, 0.6127], ["Tb", 0.6532, 0.3304, 0.8203], ["Sr", 0.6895, 0.916, 0.945], ["O", 0.5675, 0.1605, 0.79], ["Tb", 0.2206, 0.1048, 0.8799], ["O", 0.6517, 0.3479, 0.7383]]}, "definitions": "The barrier for holes is the channel's valence edge less the insulator's, and that for electrons is the insulator's conduction edge less the channel's. By our own rule, the glass's valence edge passes over one filled level for every 20 anions, which in oxides usually puts it 0.2 to 0.7 eV under the highest, and with nitrogen can put it further. Its conduction edge passes over up to as many empty levels that are spread over fewer than ten atoms.", "run_times": ["r²SCAN and HSE06 on the channel's crystal in our DFT code (4 atoms): 11 s on 16 vCPUs (Intel Xeon).", "melt, quench and vibrations of the glass with PET-MAD, 6 runs (99 atoms): 619 to 832 s each on 4 vCPUs (Intel Xeon).", "r²SCAN relaxation of the glass in our DFT code, 6 runs (99 atoms): 246 to 941 s each on 16 vCPUs (Intel Xeon).", "levels of the glass in our DFT code, once with HSE06 and twice with dielectric-dependent PBE0, 6 runs (99 atoms): 425 to 1,172 s each on 16 vCPUs (Intel Xeon).", "melt and quench of the insulator on the channel with PET-MAD, 10 runs (276 atoms): 856 to 1,496 s each on 16 vCPUs (AMD EPYC, Intel Xeon).", "r²SCAN relaxation of the stack in our DFT code, 10 runs (366 atoms): 678 to 2,124 s each on 16 vCPUs (Intel Xeon)."]}